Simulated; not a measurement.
{"formula": "(NH4)3Zr2(SO4)F9·2H2O", "space_group": "C2/m", "property": "spin–orbit splittings at the band edges", "method": {"name": "r²SCAN with spin–orbit coupling", "program": "dft", "known_error": "In our tests on 11 semiconductors with no atom heavier than tellurium, r²SCAN's split-off energies were typically 5% under the measured ones (in Carrier and Wei, arXiv:cond-mat/0403409), while its gaps are usually too narrow, and its spin splittings have had only one test against measurement (Sakano et al., arXiv:1205.3005)."}, "notes": ["The bands, and so the gap, were made self-consistent with spin–orbit coupling, with no atom moved.", "The crystal has an inversion, which with time reversal keeps every level twofold, so no band's spins are split.", "Coordinates of k are in the reciprocal axes of the conventional cell.", "The remaining notes are on the crystal's structure and ground state.", "The gap in r²SCAN+rVV10 is typically 20 to 30% too narrow, by our tests."], "values": {"r²SCAN_gap_without_the_coupling_eV": 5.01, "r²SCAN_gap_with_the_coupling_eV": 5.01, "valence_top_at": "zone-boundary point k = (1, 0, −0.5)", "conduction_bottom_at": "near k = (0, 0.5, 0.5)", "valence_spin_splitting_meV": 0, "valence_spin_splitting_coefficient_α_eV_Å": 0, "conduction_spin_splitting_meV": 0, "conduction_spin_splitting_coefficient_α_eV_Å": 0}, "structure": {"cell": {"a": 12.12, "b": 10.048, "c": 11.831, "beta": 116.72}, "sites": [["N", "4g", 0, 0.1821, 0], ["N", "4i", 0.3122, 0, 0.7107], ["N", "4i", 0.3287, 0, 0.3455], ["H", "4i", 0.3679, 0, 0.6663], ["H", "4i", 0.3717, 0, 0.4423], ["H", "4i", 0.363, 0, 0.8065], ["H", "4i", 0.3952, 0, 0.3152], ["H", "8j", 0.0392, 0.2394, 0.0793], ["H", "8j", 0.0688, 0.1239, 0.9967], ["H", "8j", 0.0964, 0.3347, 0.8235], ["H", "8j", 0.1712, 0.1949, 0.8474], ["H", "8j", 0.2265, 0.4171, 0.6862], ["H", "8j", 0.2437, 0.4178, 0.3165], ["Zr", "8j", 0.0648, 0.1796, 0.387], ["S", "4i", 0.2964, 0, 1.0005], ["O", "4i", 0.1826, 0, 0.0173], ["O", "4i", 0.4061, 0, 0.1286], ["O", "8j", 0.0919, 0.2418, 0.7958], ["O", "8j", 0.1978, 0.3791, 0.0682], ["F", "4f", 0.25, 0.25, 0.5], ["F", "4i", 0.0305, 0, 0.706], ["F", "4i", 0.1734, 0, 0.4578], ["F", "8j", 0.048, 0.3732, 0.4023], ["F", "8j", 0.1004, 0.1666, 0.5829], ["F", "8j", 0.1398, 0.1868, 0.2667]], "relaxed_in": "r²SCAN+rVV10", "starting_structure": "a calculated one from the Materials Project"}, "ground_state": {"method": "r²SCAN+rVV10", "program": "dft", "energy_above_hull_meV_per_atom": 0, "magnetic_order": "none"}, "notes_on_the_results": {"notes": ["Without the coupling, neither edge is a threefold level that lies clear of the other bands, so no split-off energy is given."]}, "run_times": {"this_property": ["r²SCAN single point, 2 runs (74 atoms): 9 s (18 k-points) and 22 s (60 k-points) on 16 vCPUs (AMD EPYC).", "r²SCAN single point with band energies, 2 runs (74 atoms, 18 k-points): 22 s (bands at 41 k-points) and 29 s (bands at 58 k-points) on 16 vCPUs (AMD EPYC).", "r²SCAN+SOC single point with band energies (74 atoms, 18 k-points, with a search for the band edges over many further k-points): 55 s on 16 vCPUs (AMD EPYC).", "Together these used 37 vCPU-minutes."]}}